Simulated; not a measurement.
{"formula": "BaCu2Ge2", "space_group": "I4/mmm", "property": "plasma frequency and Fermi velocity", "method": {"name": "r²SCAN", "program": "The DFT code and BoltzTraP2 26.3.1", "known_error": "In our tests on 28 metals, its plasma frequencies missed the measured ones by 13% in the median and were mostly too high, most of all in the magnets Fe and FeSn, at 1.7 and 2.6 times the measured."}, "notes": ["BoltzTraP2 interpolated the bands from 180 irreducible k-points. The sums over the Fermi surface are at 300 K, without spin–orbit coupling. The plasma frequency is Drude's, unscreened. All electrons are taken to have one mean free path λ, which isn't calculated. Correlations that make electrons heavier are left out."], "values": {"plasma_frequency_eV": 5.2, "rms_fermi_velocity_1e5_m_per_s": 7.44, "resistivity_times_mean_free_path_1e-16_ohm_m2": 14.1, "lowest_plasma_frequency_eV": 4.98, "highest_plasma_frequency_eV": 5.6, "resistivity_times_mean_free_path_along_best_axis_1e-16_ohm_m2": 13.8, "resistivity_times_mean_free_path_along_worst_axis_1e-16_ohm_m2": 14.3}, "structure": {"cell": {"a": 4.38, "c": 10.464}, "sites": [["Ba", "2a", 0, 0, 0], ["Cu", "4d", 0, 0.5, 0.25], ["Ge", "4e", 0, 0, 0.3653]], "relaxed_in": "r²SCAN", "starting_structure": "a calculated one from the Open Quantum Materials Database"}, "ground_state": {"method": "r²SCAN", "program": "dft", "energy_above_hull_meV_per_atom": 37, "magnetic_order": "none"}, "notes_on_the_results": {"notes": ["The plasma frequency is 4.98 eV in the ab plane and 5.60 along c, with a root mean square of 5.20. On their own k-mesh, these sums have 0.37 states per eV and atom at the Fermi level.", "The resistivity times λ is 14.3 × 10⁻¹⁶ Ω m² in the ab plane and 13.8 along c, with a harmonic mean of 14.1."]}, "run_times": {"this_property": ["r²SCAN single point with band energies, 3 runs (5 atoms, 512 k-points): from 13 s (bands at 89 k-points) to 23 s (bands at 320 k-points) on 4 vCPUs (AMD EPYC), summing to 56 s.", "BoltzTraP2, band interpolation and Boltzmann transport, 2 runs (5 atoms, 3 bands): 10 s (180 irreducible k-points) and 12 s (89 irreducible k-points) on 4 vCPUs (AMD EPYC).", "Together these used 5.2 vCPU-minutes."]}}